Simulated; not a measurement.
{"formula": "CePO4", "space_group": "P2_1/c", "property": "the elastic constants, and the bulk, shear and Young's moduli", "method": {"name": "small strains, starting from the crystal as relaxed in r²SCAN+rVV10", "program": "our DFT code", "run_in": "r²SCAN+rVV10", "as_run": ["Our DFT code strained the relaxed crystal, in r²SCAN+rVV10."], "in_general": "The cell is strained slightly along each independent direction, its atoms are relaxed, and the elastic constants are read from the stresses, in the ground state's own method and magnetic order. The moduli are Hill's means for a dense polycrystal at 0 K. They say how a perfect crystal gives at first, and nothing of when it yields or breaks. Our DFT code, VASP or ABINIT gives the forces and stresses, and our own scripts fit the constants to them. Outside our DFT code they also relax the atoms, and they correct VASP's stress for its cutoff.", "caveats": ["A shear can turn the partly filled f orbitals, and so soften the crystal far more here than it really does, or even make it seem unstable."]}, "notes": ["Our DFT code strained the relaxed crystal, in r²SCAN+rVV10.", "A shear can turn the partly filled f orbitals, and so soften the crystal far more here than it really does, or even make it seem unstable."], "values": {"bulk_modulus_in_GPa": 125, "shear_modulus_in_GPa": 57, "Young's_modulus_in_GPa": 149}, "structure": {"cell": {"a": 6.457, "b": 7.014, "c": 8.196, "beta": 126.47}, "sites": [["Ce", "4e", 0.1813, 0.1597, 0.2832], ["P", "4e", 0.3082, 0.664, 0.1948], ["O", "4e", 0.116, 0.6675, 0.6173], ["O", "4e", 0.1946, 0.5066, 0.2504], ["O", "4e", 0.3309, 0.6075, 0.0243], ["O", "4e", 0.4153, 0.2149, 0.1275]], "relaxed_in": "r²SCAN+rVV10", "starting_structure": "a measured one from the Crystallography Open Database"}, "notes_on_the_results": {"notes": ["Elastic constants in GPa (atoms relaxed under strains of about 1%, x along a and y in the plane of a and b): C₁₁ = 267, C₁₂ = 75.8, C₁₃ = 74.0, C₂₂ = 223, C₂₃ = 76.9, C₃₃ = 202, C₄₄ = 52.8, C₅₅ = 47.5, C₆₆ = 47.4, C₁₅ = −0.9, C₂₅ = −17.4, C₃₅ = −16.8, C₄₆ = −14.0.", "A polycrystal, by Hill's mean: bulk modulus 125 GPa, shear modulus 57.4 GPa, Young's modulus 149 GPa, Poisson's ratio 0.30."]}, "run_times": {"this_calculation": ["Our DFT code, r²SCAN+rVV10 relaxation in a fixed cell for the elastic constants, 5 runs (24 atoms, 180 k-points, spin-polarised): from 6.7 min (2 steps) to 14 min (6 steps) on 16 vCPUs, summing to 57 min.", "Our DFT code, r²SCAN+rVV10 relaxation in a fixed cell for the elastic constants, 4 runs (24 atoms, 180 k-points, spin-polarised, 6 steps): 21 to 37 min each on 32 vCPUs (Intel Xeon), summing to 1.7 h.", "Our DFT code, r²SCAN+rVV10 relaxation in a fixed cell for the elastic constants, with its SCF unconverged, 3 runs (24 atoms, 180 k-points, spin-polarised): 6.4 to 8.9 min each on 16 vCPUs, summing to 23 min.", "Our DFT code, r²SCAN+rVV10 relaxation in a fixed cell for the elastic constants, stopped by an error (24 atoms, 180 k-points, spin-polarised): 4.9 min on 16 vCPUs (AMD EPYC).", "Together these used 77 vCPU-hours."]}}